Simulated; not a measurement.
{"formula": "C16H26FeSe2Si2", "space_group": "P-1", "property": "relaxed structure and formation energy", "method": {"name": "r²SCAN+rVV10", "program": "dft", "known_error": "On molecular and organic crystals with hydrogen in our tests, none with a Hubbard U, it put 14 formation energies 0.1 eV per atom below their measured enthalpies, and made volumes 5% too small, on average. Its competing phases and elements may have used any of our builds. Put on one zero, their energies agreed within 0.13 meV per atom in nine of ten, but about one magnetic run in fifty ended in another state."}, "notes": ["The hull is built from a list of measured and predicted phases of these elements, in the same method. Most of those were relaxed by a learned potential and then loosely by DFT, which in a few left the potential's cell as it was.", "In our tests the cohesive energies of 22 transition metals missed by 0.4 eV per atom on average, and a compound carries its elements' errors in proportion.", "The formation energy leaves out zero-point energy, which matters with so much hydrogen.", "The cohesive energy is relative to free atoms, and not to free molecules.", "An organic compound can lie far above the hull and still keep, since its bonds change only over high barriers.", "The groups are judged by their atoms' distances, and leave out bonds to metals.", "A label such as C1 counts that element's sites, in the structure's order.", "Our list of phases has no other structure of this formula, so none was compared.", "In a crystal of molecules, the gap in r²SCAN+rVV10 was typically 35 to 45% narrower than by G₀W₀ in our tests."], "structure": {"cell": {"a": 6.004, "b": 8.817, "c": 10.008, "alpha": 65.61, "beta": 80.97, "gamma": 80.18}, "sites": [["Fe", "1a", 0, 0, 0], ["Si", "2i", 0.2117, 0.6564, 0.6844], ["C", "2i", 0.0598, 0.8362, 0.2079], ["C", "2i", 0.0745, 0.8834, 0.8589], ["C", "2i", 0.0986, 0.3421, 0.3183], ["C", "2i", 0.1389, 0.0496, 0.7898], ["C", "2i", 0.1643, 0.1047, 0.0976], ["C", "2i", 0.2466, 0.9315, 0.1383], ["C", "2i", 0.3161, 0.8377, 0.522], ["C", "2i", 0.3678, 0.4502, 0.6945], ["H", "2i", 0.0665, 0.7016, 0.2474], ["H", "2i", 0.1283, 0.3577, 0.4169], ["H", "2i", 0.1674, 0.4422, 0.2203], ["H", "2i", 0.1937, 0.2238, 0.3211], ["H", "2i", 0.2625, 0.2095, 0.044], ["H", "2i", 0.2305, 0.9548, 0.5283], ["H", "2i", 0.3096, 0.0804, 0.7474], ["H", "2i", 0.2786, 0.8358, 0.4194], ["H", "2i", 0.3023, 0.3486, 0.7925], ["H", "2i", 0.3449, 0.4274, 0.5982], ["H", "2i", 0.419, 0.8814, 0.1166], ["H", "2i", 0.4503, 0.5556, 0.3012], ["H", "2i", 0.4984, 0.8389, 0.5179], ["Se", "2i", 0.275, 0.6799, 0.8963]], "relaxed_in": "r²SCAN+rVV10", "before_relaxation": {"source": "a measured one from the Crystallography Open Database", "space_group": "P-1", "cell": {"a": 6.137, "b": 9.153, "c": 10.106, "alpha": 65.32, "beta": 81.57, "gamma": 79.7}, "sites": [["Fe", "1a", 0, 0, 0], ["Si", "2i", 0.2179, 0.6606, 0.6925], ["C", "2i", 0.0556, 0.842, 0.2102], ["C", "2i", 0.0744, 0.887, 0.8594], ["C", "2i", 0.0827, 0.3396, 0.3164], ["C", "2i", 0.1377, 0.0454, 0.7923], ["C", "2i", 0.1579, 0.0985, 0.102], ["C", "2i", 0.237, 0.9301, 0.145], ["C", "2i", 0.3227, 0.8306, 0.5306], ["C", "2i", 0.3781, 0.4609, 0.7106], ["H", "2i", 0.0614, 0.7274, 0.249], ["H", "2i", 0.1033, 0.3556, 0.4036], ["H", "2i", 0.1378, 0.4278, 0.229], ["H", "2i", 0.1653, 0.2357, 0.3213], ["H", "2i", 0.2449, 0.1852, 0.0559], ["H", "2i", 0.2525, 0.9339, 0.5344], ["H", "2i", 0.2836, 0.0715, 0.7554], ["H", "2i", 0.287, 0.8253, 0.4415], ["H", "2i", 0.3057, 0.3736, 0.7892], ["H", "2i", 0.3832, 0.4483, 0.6184], ["H", "2i", 0.3864, 0.885, 0.1319], ["H", "2i", 0.4703, 0.5443, 0.2664], ["H", "2i", 0.4842, 0.8226, 0.5303], ["Se", "2i", 0.271, 0.6881, 0.9004]]}}, "values": {"formation_energy_eV_per_atom": -0.102, "energy_above_hull_meV_per_atom": 130, "cohesive_energy_eV_per_atom": 4.44, "band_gap_eV": 3.22, "gap_is_direct": true, "least_direct_gap_eV": 3.22, "density_g_per_cm3": 1.71, "volume_Å3_per_atom": 10.07, "magnetic_order": "none", "covalent_groups_of_non_metals_per_formula_unit": {"C8H13SeSi": 2}, "dimensions_of_bonding": 0, "is_polar": false, "nearest_neighbours_Å": {"C–H": 1.08, "C–C": 1.43, "Si–C": 1.86, "C–Se": 1.91, "Fe–C": 2.02}, "neighbours": {"Fe": "10 C (2 at 2.02 and 8 at 2.03 Å)", "Si": "3 C (2 at 1.86 and 1 at 1.87 Å) and 1 Se at 2.31 Å [SiC₃Se tetrahedron, angles 106 to 113°]", "C1, C4, C5 and C6": "1 H at 1.08 Å, 2 C at 1.43 Å (C–C–C 108°) and 1 Fe at 2.03 Å", "C2": "2 C at 1.43 Å (108° apart), 1 Se at 1.91 Å and 1 Fe at 2.02 Å", "C3, C7 and C8": "3 H at 1.09 to 1.10 Å and 1 Si at 1.86 to 1.87 Å", "H1, H2, H3, H4, H5, H6, H7, H8, H9, H10, H11, H12 and H13": "1 C at 1.08 to 1.10 Å", "Se": "1 C at 1.91 Å and 1 Si at 2.31 Å (C–Se–Si 94°)"}, "lowest_mixture_of_other_formulas": [{"formula": "CH4", "space_group": "I-43m", "share_of_atoms": 0.692, "formation_energy_eV_per_atom": -0.258, "structure_is_from": "the Materials Project"}, {"formula": "C", "share_of_atoms": 0.168}, {"formula": "SiC", "space_group": "P6_3mc", "share_of_atoms": 0.069, "formation_energy_eV_per_atom": -0.324, "structure_is_from": "the Materials Project"}, {"formula": "Fe4Se5", "space_group": "P4/n", "share_of_atoms": 0.048, "formation_energy_eV_per_atom": -0.396, "structure_is_from": "our own calculations"}, {"formula": "SiSe2", "space_group": "P2_1/c", "share_of_atoms": 0.024, "formation_energy_eV_per_atom": -0.504, "structure_is_by_analogy": true}], "energy_above_that_mixture_meV_per_atom": 130}, "measured": ["Measured at 200 K: a = 6.137 Å, b = 9.153 Å, c = 10.106 Å, α = 65.32°, β = 81.57° and γ = 79.70° (Wallbank and Corrigan, Chemical Communications, 2001; COD 7114760). The relaxed volume is 6.5% smaller. In the measured cell, the relaxed fractional coordinates put every atom but H within 0.25 Å of its measured place, and every H within 0.45 Å. A measured place of H is often rough, above all where it was found with X-rays, which hardly see H and put it too near the atom that it is bonded to.", "Measured: volume 10.76 Å³/atom (200 K, diffraction)."], "notes_on_the_results": {"notes": ["DFT reaches this structure both by itself and after a learned potential has taken the relaxation's first steps. No distortion of lower symmetry was looked for, except any that an order of spins or orbitals brings, so the crystal may be unstable against one.", "Its volume ends 6% smaller than in the measured structure from which it began. The calculation leaves out thermal and zero-point expansion.", "The strongest bonds, judged by their lengths, form separate FeSi₂C₁₆H₂₆Se₂ groups, and the shortest contact between those is H–H at 2.29 Å. Between atoms other than H it is C–C at 3.65 Å.", "The formation energy is relative to ferromagnetic bcc Fe, diamond Si, graphite, H₂ molecules and trigonal Se.", "The SiSe₂ in the mixture lies 15 meV per atom below a measured form, which is in space group Ibam (COD 2107125).", "No moments survive from a start with parallel spins.", "The band gap is direct, at the zone-boundary point k = (0.5, 0.5, 0.5). The valence bands are as high at the zone-boundary point k = (0.5, 0.5, 0), to within 0.01 eV. Here k is in the reciprocal axes of the conventional cell."]}, "run_times": {"relaxation_and_ground_state": ["The learned potential PET-OMat, first guess at the structure, which DFT may not use (47 atoms): 20 s on 4 vCPUs (Intel Xeon).", "r²SCAN+rVV10 single point, 2 runs (47 atoms, 24 k-points, spin-polarised): 13 to 14 s each on 16 vCPUs (Intel Xeon).", "r²SCAN+rVV10 relaxation, 5 runs (47 atoms): from 11 s (12 k-points, 7 steps) to 68 s (24 k-points, 13 steps) on 16 vCPUs, summing to 2.2 min.", "r²SCAN+rVV10 single point with band energies, 2 runs (47 atoms, 24 k-points): 13 s (bands at 67 k-points) and 34 s (bands at 92 k-points) on 16 vCPUs.", "Together these used 56 vCPU-minutes."]}}